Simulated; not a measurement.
{"film": "amorphous In–Ga–Zn oxide (In:Ga:Zn = 2:1:1)", "defect": "an oxygen vacancy", "method": "Plane-wave PAW DFT in VASP 6.6.1, with the potentials In_d, Ga_d_GW, Zn, O and H, at 450 eV, in a periodic amorphous cell of about 72 metal atoms, made self-consistent at the one k-point (¼, ¼, ¼). Each run begins with a rough one in PBEsol, which in a charged cell gives a BRMIX warning, as it starts from neutral atoms. Every run is a single point at a structure that r²SCAN relaxed in our DFT code, in a cell that a learned potential had quenched. A defect's structure is a minimum from a search about one site. It needn't be the lowest there, nor its charge the stable one. The cell has one defect for about 100 O, and a uniform background cancels any charge. Its O are matched to the perfect film's by the least movement, which also names any vacant site, and a distance from the defect is from the nearest of that site and its H. r²SCAN and LAK are meta-GGAs, and HSE06 is a screened hybrid. A shift is a core electron's binding energy, as XPS sees it, less its element's mean in the perfect cell. An initial-state shift has no hole, and is that of the depth of r²SCAN's 1s level, for the metals too. A shift with the hole comes from the cost in total energy of taking an electron from one atom's O 1s, In 3d, Ga 2p or Zn 2p shell and out of the cell, while the valence electrons relax, without spin, and the atoms and the other core electrons are held. That cost less the 1s level's depth is set against its mean over eight O, or two atoms of that metal, drawn at random from the perfect cell, and the difference is added to the initial-state shift. A defect's cell is aligned with the perfect one on the levels of the half of the atoms that lie furthest from the defect. The atoms described are any hydroxyl's O, the nearest metal to any H on metal and, where electrons are trapped, the nearby metal or pair of metals whose spheres gain most s electrons in r²SCAN. Beside an H, those must also match the metals that hold the electrons in our DFT code. If that leaves no O or no metal, the most changed one is added, which is that within 4 Å whose 1s level the defect moves most, up or down. In, Ga and Zn count as bonded to O within 2.65, 2.35 and 2.5 Å, and to H within 2.45, 2.2 and 2.25, and H to O within 1.3.", "film's_making": "The film is modelled by 8 cubic, periodic and stoichiometric cells of 171 atoms, with no surface and no hydrogen of their own. A learned potential cooled each from a melt, at 10 K/ps from 1,900 to 700 K, at no pressure. r²SCAN relaxed the cells to zero pressure, though a cube keeps a shear stress of about 1 GPa, and aged them: it put a vacancy (neutral, and +2) or a proton at each O, or a hydride beside each metal atom, relaxed, undid that and relaxed again, and kept any form that was over 0.04 eV lower with no O–O or metal–metal bond. A wider search can still find lower ones. A sputtered or ALD film isn't made so, and its structure may differ.", "known_errors": "An initial-state shift can have the wrong sign beside a defect: in our first 450 or so defects, r²SCAN's hole added 0.4 to 1.0 eV at a hydroxyl, and took 0.3 to 1.0 eV from a metal with trapped electrons, 0.2 ± 0.1 from a hydride's metal and 0.1 ± 0.2 from an O beside a vacancy. Beside a charged defect that was alone, with no free carriers, the shifts would be roughly 0.2 eV higher for each positive charge and lower for each negative one, which can be 100% of them, and that isn't added. The few drawn atoms leave the zero of the shifts with a hole unsure by about 0.04 eV, or 8% of a shift of 0.5 eV. In five defects' cells, a cutoff of 600 eV or four k-points moved r²SCAN's shifts by at most 0.01 eV, or 2% of their mean size. Between gases, such shifts were within about 5% of those of PySCF with all electrons, though each metal had only two or three gases. No larger cell was tried, and no second code has repeated a film.", "lab_check": "Against hydroxyls' measured O 1s shifts in eight crystalline hydroxides and oxyhydroxides, r²SCAN's were 14% (0.16 eV) off on average, mostly too small, which passes our bar of 25%. LAK's and HSE06's were 12% off. In amorphous InGaZnO₄, ZnGa₂O₄ and ZnAl₂O₄, seven separations of O 1s from a metal's line, less the same in that metal's own oxide, were 92% (0.23 eV) off in r²SCAN, which misses that bar, though the sources themselves scatter by 0.1 to 0.3 eV. The shifts of metal–metal bonds in GaSe and InSe had the right sign and were 33% too small, but are too few for a test. No shift at a vacancy or a hydride was checked.", "series": "XPS shifts: oxygen vacancies in amorphous In–Ga–Zn oxide (In:Ga:Zn = 2:1:1)", "cell": {"name": "cell 2, site 152", "atoms_with_no_defect": "In36 Ga18 Zn18 O99", "side_Å": 13.01, "film's_density_g/cm³": 6.1}, "charge": "0", "metals_about_the_vacant_site_in_the_perfect_film": "InGa2", "atoms_within_4_Å_of_the_defect_or_described_below,_by_their_numbers_in_this_cell,_xyz_in_Å": "the vacant site: 0.00 0.00 0.00; Ga 49: 0.43 1.08 -1.06; Ga 43: -0.85 -1.19 -0.65; In 16: -1.01 1.20 1.44; O 158: 2.19 1.06 -0.42; O 131: -0.70 -2.42 0.84; O 128: -0.40 2.66 -0.38; O 114: 0.62 -2.01 -1.75; O 124: -2.67 0.49 0.41; O 140: 0.17 1.00 -2.87; Zn 69: 0.06 -1.83 2.64; O 134: -0.82 -0.14 3.11; In 30: 3.12 -0.50 0.69; O 79: 0.52 2.30 2.33; O 89: -2.11 -1.93 -1.78; O 145: 2.36 0.05 2.60; O 153: 2.55 -2.50 0.67; In 3: 1.11 -0.77 -3.47; In 25: 0.82 -3.70 -0.15", "atoms": [{"line": "O 1s of atom 124", "is": "the most changed O within 4 Å", "neighbours_(and_how_many_O_each_metal_has)": "Zn at 1.99 Å (4 O), In at 2.08 Å (5 O), In at 2.08 Å (5 O)", "from_the_defect_Å": 2.75, "in_the_perfect_film": "Zn at 1.98 Å (4 O), In at 2.06 Å (5 O), In at 2.09 Å (6 O)", "moved_from_there_Å": 0.06, "initial-state_shift_in_r²SCAN_eV": 0.2, "of_which_the_change_from_the_perfect_film_eV": 0.24, "shift_with_the_hole_eV": {"r²SCAN": -0.12, "LAK": -0.13, "HSE06": -0.12}}, {"line": "Ga 2p of atom 43", "is": "a metal with a share of the trapped electrons", "neighbours": "O at 1.85, 1.94 and 2.01 Å; nearest metal Ga at 2.64 Å", "from_the_defect_Å": 1.59, "in_the_perfect_film": "O at 1.80, 1.83, 1.90 and 1.97 Å; nearest metal In at 2.94 Å", "moved_from_there_Å": 0.27, "s_electrons_gained_in_r²SCAN": 0.07, "initial-state_shift_in_r²SCAN_eV": 0.34, "of_which_the_change_from_the_perfect_film_eV": 0.13, "shift_with_the_hole_eV": {"r²SCAN": -0.22, "LAK": -0.21, "HSE06": -0.23}}, {"line": "Ga 2p of atom 49", "is": "a metal with a share of the trapped electrons", "neighbours": "O at 1.83, 1.87 and 1.91 Å; nearest metal Ga at 2.64 Å", "from_the_defect_Å": 1.58, "in_the_perfect_film": "O at 1.81, 1.84, 1.87 and 1.88 Å; nearest metal In at 3.08 Å", "moved_from_there_Å": 0.33, "s_electrons_gained_in_r²SCAN": 0.06, "initial-state_shift_in_r²SCAN_eV": 0.32, "of_which_the_change_from_the_perfect_film_eV": 0.25, "shift_with_the_hole_eV": {"r²SCAN": -0.18, "LAK": -0.22, "HSE06": -0.17}}], "other_atoms_within_4_Å": {"columns": "the atom (and its neighbours), its distance from the defect in Å, its initial-state shift in r²SCAN, and the change in that from the perfect film, in eV", "rows": ["In 16 (5 O, was 6 O) 2.13 0.56 0.51", "O 158 (In2Ga) 2.47 -0.04 0.05", "O 131 (In2GaZn) 2.66 0.34 -0.03", "O 128 (In3Ga) 2.72 0.52 0.07", "O 114 (In3Ga) 2.73 0.13 -0.05", "O 140 (InGaZn) 3.05 -0.05 -0.18", "Zn 69 (4 O) 3.21 0.16 -0.03", "O 134 (In3Zn) 3.22 0.18 0.04", "In 30 (5 O) 3.24 0.07 -0.09", "O 79 (In2GaZn) 3.32 -0.04 0.06", "O 89 (InGa2) 3.37 -0.22 -0.11", "O 145 (InGa2) 3.51 0.15 0.01", "O 153 (In4) 3.64 0.05 -0.03", "In 3 (5 O) 3.73 0.10 -0.13", "In 25 (6 O) 3.79 -0.18 -0.07"]}, "initial-state_shifts_in_r²SCAN_of_the_cell's_98_O": {"mean_change_from_the_perfect_film_of_the_11_within_4_Å_eV": 0.01, "greatest_eV": {"here": 1.21, "at_the_same_sites_in_the_perfect_film": 1.22}, "number_over_+0.8_eV": {"here": 1, "at_the_same_sites_in_the_perfect_film": 1}}, "mean_seconds_for_one_hole_on_16_vCPUs,_with_the_last_two_starting_from_r²SCAN's_orbitals": {"the start in PBEsol": 212, "r²SCAN": 367, "LAK": 507, "HSE06": 2282}, "run_times": ["r²SCAN ground state, with core levels and field gradients, in VASP, 2 runs (170 to 171 atoms): 487 to 960 s each on 16 vCPUs (AMD EPYC, Intel Xeon).", "single points with a core hole in r²SCAN, then LAK, then HSE06, in VASP, 3 runs (170 atoms): 2,812 to 4,394 s each on 16 vCPUs (AMD EPYC, Intel Xeon).", "LAK ground state, with core levels and field gradients, in VASP (170 atoms): 643 s on 16 vCPUs (AMD EPYC).", "HSE06 ground state, with core levels and field gradients, in VASP (170 atoms): 4,898 s on 16 vCPUs (AMD EPYC)."]}